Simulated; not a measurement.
{"series": "Capture at the levels of Sb_Ga in β-Ga₂O₃", "what_changes": "the charge", "about": "These values are gathered from the members' own records, and the series may have further members that aren't given here. A pair of members is compared in the methods that have both. The methods disagree on it if two put it in opposite orders, each by more than any stated margin, and it's otherwise too close to tell if one is within that margin. Signs are counted likewise. A percentage is null where the mean size is within the margin. Agreement between methods doesn't show that they're right.", "quantities": [{"quantity": "the level above the valence band, in eV", "methods_and_checks": ["DFT, in supercells of 120 to 224 sites, with the screened hybrid HSE06, r²SCAN with 1/ε∞ of exact exchange (DD-r²SCAN), the middle-range hybrid HISS and plain r²SCAN. Each has its own band edges and its own curves, along the line between the two charges' minima. A small v is a vacancy. HSE06's levels passed their lab check, missing 55 measured ones, mostly in Si, Ge and GaN, by 0.13 eV on average (10% of the gap), while HISS's and r²SCAN's failed it. HSE06's differences within a host missed by 0.14 eV, nearly their own mean size, its only three in oxides were about 0.4 eV too shallow, and no gate oxide or silicon nitride was checked."], "members": [{"member": "(+2/+1)", "note": "It lies on site 2 of Ga's 2 kinds (6 O at a mean 2.00 Å in the crystal). +1 is never the stable charge.", "HSE06": 3.76, "DD-r²SCAN": 4.63, "HISS": 4.66, "r²SCAN": 2.8}, {"member": "(+1/0)", "note": "It lies on site 2 of Ga's 2 kinds (6 O at a mean 2.00 Å in the crystal). +1 is never the stable charge.", "HSE06": 3.33, "DD-r²SCAN": 4.08, "HISS": 3.97, "r²SCAN": 2.51}], "agreement": {"margin": 0.03, "all methods": {"on_each_member's_sign": {"disagree": 0}, "on_each_pair's_order": {"disagree": 0}}, "DD-r²SCAN against HSE06": {"on_each_member's_sign": {"disagree": 0}, "on_each_pair's_order": {"disagree": 0}, "mean_difference": 0.81, "mean_absolute_difference_as_percent_of_the_mean_size": 22.8, "mean_absolute_difference_in_changes_between_members_as_percent_of_their_mean_size": 27.9}, "HISS against HSE06": {"on_each_member's_sign": {"disagree": 0}, "on_each_pair's_order": {"disagree": 0}, "mean_difference": 0.77, "mean_absolute_difference_as_percent_of_the_mean_size": 21.7, "mean_absolute_difference_in_changes_between_members_as_percent_of_their_mean_size": 60.5}, "r²SCAN against HSE06": {"on_each_member's_sign": {"disagree": 0}, "on_each_pair's_order": {"disagree": 0}, "mean_difference": -0.89, "mean_absolute_difference_as_percent_of_the_mean_size": 25.1, "mean_absolute_difference_in_changes_between_members_as_percent_of_their_mean_size": 32.6}}}, {"quantity": "the mean of the two charges' relaxation energies, in eV", "methods_and_checks": ["DFT, in supercells of 120 to 224 sites, with the screened hybrid HSE06, r²SCAN with 1/ε∞ of exact exchange (DD-r²SCAN), the middle-range hybrid HISS and plain r²SCAN. Each has its own band edges and its own curves, along the line between the two charges' minima. A small v is a vacancy. These missed their lab check: 20 in HSE06, mostly in GaN, were too large by 0.17 eV on average (53% of their mean), as an offset and not a factor, though changes within a host were good to 28%."], "members": [{"member": "(+2/+1)", "note": "It lies on site 2 of Ga's 2 kinds (6 O at a mean 2.00 Å in the crystal). +1 is never the stable charge. HSE06's, DD-r²SCAN's, HISS's and r²SCAN's rest on an extended curve.", "HSE06": 1.16, "DD-r²SCAN": 1.41, "HISS": 1.51}, {"member": "(+1/0)", "note": "It lies on site 2 of Ga's 2 kinds (6 O at a mean 2.00 Å in the crystal). +1 is never the stable charge. r²SCAN's rests on an extended curve.", "HSE06": 1.12, "DD-r²SCAN": 1.27, "HISS": 1.37, "r²SCAN": 0.98}]}, {"quantity": "the classical barrier to capturing an electron, in eV, where the level is in the gap and the curves give one under 2.5", "methods_and_checks": ["DFT, in supercells of 120 to 224 sites, with the screened hybrid HSE06, r²SCAN with 1/ε∞ of exact exchange (DD-r²SCAN), the middle-range hybrid HISS and plain r²SCAN. Each has its own band edges and its own curves, along the line between the two charges' minima. A small v is a vacancy. These missed their lab check: half of 16 in HSE06 were 0.12 to 2.3 eV where the measured activation energy is under 0.09, so a high one doesn't show that the real capture is slow."], "members": [{"member": "(+2/+1)", "note": "It lies on site 2 of Ga's 2 kinds (6 O at a mean 2.00 Å in the crystal). +1 is never the stable charge. HSE06's, DD-r²SCAN's, HISS's and r²SCAN's rest on an extended curve.", "HSE06": 0.08, "DD-r²SCAN": 0.02, "HISS": 0.08}, {"member": "(+1/0)", "note": "It lies on site 2 of Ga's 2 kinds (6 O at a mean 2.00 Å in the crystal). +1 is never the stable charge. DD-r²SCAN's, HISS's and r²SCAN's rest on an extended curve.", "HSE06": 0.01, "DD-r²SCAN": 0.02, "HISS": 0.0, "r²SCAN": 0.04}]}, {"quantity": "the classical barrier to capturing a hole, in eV, where the level is in the gap and the curves give one under 2.5", "methods_and_checks": ["DFT, in supercells of 120 to 224 sites, with the screened hybrid HSE06, r²SCAN with 1/ε∞ of exact exchange (DD-r²SCAN), the middle-range hybrid HISS and plain r²SCAN. Each has its own band edges and its own curves, along the line between the two charges' minima. A small v is a vacancy. These missed their lab check: half of 16 in HSE06 were 0.12 to 2.3 eV where the measured activation energy is under 0.09, so a high one doesn't show that the real capture is slow."], "members": [{"member": "(+2/+1)", "note": "It lies on site 2 of Ga's 2 kinds (6 O at a mean 2.00 Å in the crystal). +1 is never the stable charge."}, {"member": "(+1/0)", "note": "It lies on site 2 of Ga's 2 kinds (6 O at a mean 2.00 Å in the crystal). +1 is never the stable charge."}]}]}